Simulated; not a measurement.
{"formula": "NbBS", "space_group": "P-3m1", "property": "one free layer's structure and bands, and the energy to peel it off the crystal", "method": {"name": "r²SCAN+rVV10", "program": "dft", "known_error": "In our tests its exfoliation energies lay within the wide scatter of measurements for three crystals and 35% under the one measurement for a fourth, and of gapless layers only graphene has been compared, whose work function it put 0.3 eV too low."}, "notes": ["The layer's values leave out spin–orbit coupling.", "The shortest contact between the crystal's layers is S–S.", "The layer was relaxed with about 14 Å of vacuum between its images, keeping its symmetry, and wasn't tested for distortions or unstable vibrations. Its cell is converged to about 0.3% by its stress, with any steps made between relaxations in fixed cells.", "The space group and the ground state are the bulk crystal's, as are the sizes of the errors in the later notes, though their warnings about the method hold for the layer too."], "caution": "Some of these results are doubtful; see the notes after them.", "structure": {"free_layer": {"layer_group_in_its_standard_setting": "p-3m1", "cell": {"a": 3.202, "b": 3.202, "gamma": 120.0}, "columns": ["element", "x", "y", "height_Å"], "atoms": [["Nb", 0.0, 0.0, -1.584], ["Nb", 0.0, 0.0, 1.584], ["B", 0.6667, 0.3333, -0.007], ["B", 0.3333, 0.6667, 0.007], ["S", 0.3333, 0.6667, -3.22], ["S", 0.6667, 0.3333, 3.22]], "relaxed_in": "r²SCAN+rVV10"}, "bulk_crystal": {"cell": {"a": 3.202, "c": 9.526}, "sites": [["Nb", "2c", 0, 0, 0.1665], ["B", "2d", "1/3", "2/3", 0.0007], ["S", "2d", "1/3", "2/3", 0.6621]], "relaxed_in": "r²SCAN+rVV10", "starting_structure": "a calculated one from the Alexandria database"}}, "values": {"exfoliation_energy_meV_per_Å2": 24.5, "exfoliation_energy_meV_per_atom": 36, "exfoliation_energy_from_a_better_stacking_meV_per_Å2": 25.1, "layer_band_gap_eV": 0.0, "layer_states_at_fermi_level_per_eV_per_atom": 0.2, "layer_work_function_eV": 5.81, "layer_magnetic_order": "none", "layer_thickness_between_outermost_nuclei_Å": 6.44, "layer_strain_when_freed_percent": 0.0, "layer_spacing_in_the_crystal_Å": 9.53, "shortest_contact_between_layers_Å": 3.6}, "ground_state": {"method": "r²SCAN+rVV10", "program": "dft", "energy_above_hull_meV_per_atom": 18, "magnetic_order": "none"}, "notes_on_the_results": {"notes": ["By an estimate from runs of rigid layers, the crystal would gain 0.7 meV/Å² by sliding its layers to another stacking.", "The remaining notes are on the crystal's structure and ground state.", "The crystal's relaxation began in space group C2/m with 6 atoms in the primitive cell, and ended within 0.03 Å of the higher symmetry of space group P-3m1.", "The crystal lies 18 meV per atom above another structure of this formula, one from our own calculations in space group R3m."]}, "run_times": {"this_property": ["r²SCAN+rVV10 single point, 4 runs (6 atoms, 2,023 k-points): 10 to 18 s each on 16 vCPUs (AMD EPYC), summing to 54 s.", "r²SCAN+rVV10 single point, 4 runs (6 atoms, 289 k-points, cell with vacuum): from 6 s to 11 s (spin-polarised) on 4 vCPUs, summing to 34 s.", "r²SCAN+rVV10 relaxation in a fixed cell, 2 runs (6 atoms, 289 k-points, cell with vacuum, 4 steps): 6 to 8 s each on 16 vCPUs (AMD EPYC).", "r²SCAN+rVV10 single point with band energies (6 atoms, 289 k-points, bands at 172 k-points, cell with vacuum): 5 s on 16 vCPUs (AMD EPYC).", "Together these used 22 vCPU-minutes."]}}